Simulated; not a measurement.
{"fragment": "CHCCHCC", "formula": "C5H2", "face": "RhAl(110)", "about": "Part of a network of reactions for the thermal atomic layer deposition of RhAl on itself. The slab was cut from the crystal at rev-vdW-DF2's lattice (a = 2.990 Å), and is 6.4 Å thick, with its lowest 50% of atoms held and Al and Rh outermost. In rev-vdW-DF2 it had the lowest surface energy of 8 endings of 5 low-index faces that aren't polar, each in its smallest cell, at chemical potentials midway between those of the film's equilibria with its two neighbouring solids. In rev-vdW-DF2's tests of this slab with Cl, CO and an adatom, a finer k-mesh than the energies' moved an energy of adsorption by up to 0.04 eV (2.3%), a wider cell (where the site was the same) by 0.009 eV (0.5%), and more held layers by 0.06 eV (3.7%), where the percentages are of those energies' mean size.", "method": "Plane-wave PAW DFT. rev-vdW-DF2 made the structures and vibrations, from starts that learned potentials proposed, and r²SCAN+rVV10, optB88-vdW and RPBE are single points on those structures. optB88-vdW is close kin to rev-vdW-DF2, so their agreement shows little, and RPBE has no dispersion, so it binds large fragments too weakly. A star marks what is adsorbed. Each fragment is alone in its cell on a clean face, where a film that grows is crowded and rough. Energies are electronic, with no zero-point energy unless they say so. The slab is Al32Rh32, with its lowest 32 atoms held, in a cell of 1.01 nm² by 22.5 Å, with a dipole correction. Its k-mesh is 2×2 shifted for structures and 3×3 for energies, which are extrapolated from a Gaussian smearing of 0.2 eV. Each energy had a search for lower electronic states. rev-vdW-DF2's also tested for a magnet, and the other methods have spin only where it found one. Free molecules and solids were relaxed in rev-vdW-DF2 too, in cells and meshes of their own, and each method has one cutoff for them and the slab. Atoms count as bonded within 1.22 times the sum of their covalent radii plus 0.1 Å, and hollows of different stacking aren't told apart. Wavenumbers are with the slab held still, so by the reduced mass the stretch of a bond to one of its atoms is too low, by up to about half where that atom is much the lighter.", "search": "The learned potential PET-MAD relaxed 112 starts, which were made by docking it at random sites. It then tried 96 changes to the lowest. Another learned potential relaxed 144 more starts. DFT relaxed 5 of the proposed structures.", "known_errors": ["Against 9 binding energies of H, O and small molecules on Ru, Rh and Ir, derived from measurements, the mean absolute error was 0.33 eV (29% of the mean size) in rev-vdW-DF2, 0.49 (43%) in r²SCAN+rVV10, 0.33 (29%) in optB88-vdW and 0.29 (25%) in RPBE. In rev-vdW-DF2, all of them were too strong. RPBE's error is mostly that of NH₃ and two alkanes, which it binds too weakly or not at all. In rev-vdW-DF2, 7 differences between them of over 0.2 eV (0.61 on average) were 25% off, and 100% had the right sign. So rev-vdW-DF2 missed our pass mark (0.2 eV and 25%, with differences under 50% off and 85% right in sign). Trends between faces are barely tested. No measured case had a halogen, a precursor or a large ligand, or was on Mo or a compound.", "A random 75 early fragments were searched again, about three times as hard and from another seed. In rev-vdW-DF2 that found a state over 0.1 eV lower (3% of a mean formation energy) in 6 of them, by at most 0.8 eV. The larger ones among them had had about 50 to 65 starts on PET-MAD, where later ones have 112."], "first_starts_that_became_something_else_on_PET-MAD": {"cyclo[CCCHCCH]*": 2, "[CH][C]1[C]2[C][CH]12*": 1}, "formation_energy_eV": {"reaction": "5 CH4(g) → CHCCHCC* + 9 H2(g)", "rev-vdW-DF2": 7.48, "r²SCAN+rVV10": 8.16, "optB88-vdW": 7.59, "RPBE": 9.03, "range": "1.55 eV, 19% of their mean size (0.68 eV without RPBE)", "signs": "agree"}, "in_rev-vdW-DF2": {"bonded": "C to 1 Al and 2 Rh (×2); C to 1 Al and 1 Rh (×2)", "bonds_to_the_slab_Å": {"C1–Rh(s)": [2.03, 2.31], "C1–Al(s)": [2.15], "C2–Al(s)": [2.31], "C2–Rh(s)": [2.4], "C5–Rh(s)": [2.07], "C5–Al(s)": [2.33], "C6–Rh(s)": [2.13, 2.26], "C6–Al(s)": [2.55]}, "own_bonds_Å": {"C1–C2": 1.29, "C2–C3": 1.43, "C3–H4": 1.1, "C3–C5": 1.38, "C5–C6": 1.39, "C6–H7": 1.1}, "bader_charge_e": -1.51, "bader_charges_e": {"C1": -0.43, "C2": -0.49, "C3": 0.01, "H4": 0.08, "C5": -0.41, "C6": -0.33, "H7": 0.07}, "work_function_eV": {"clean": 5.05, "with_it": 4.59}, "d_band_centre_of_the_bonded_atoms_when_clean_eV": -1.61, "largest_move_of_a_slab_atom_Å": 0.2, "wavenumbers_cm-1": "130 190 242 259 304 359 376 405 423 502 577 708 735 918 1021 1034 1243 1543 1789 2998 3033", "poses_and_their_eV_above_it_on_the_structures_mesh": [["C to 1 Al and 2 Rh (×2); C to 1 Al and 1 Rh (×2)", 0.0], ["C to 1 Al and 2 Rh (×3); C to 1 Al", 0.21], ["C to 1 Al and 2 Rh (×2); C to 1 Al and 1 Rh (×2); C to 1 Al", 0.32], ["C to 2 Al and 1 Rh; C to 2 Al; C to 1 Rh; C to 2 Rh; C to 1 Al and 1 Rh", 0.41], ["C to 1 Al and 2 Rh; C to 1 Al; C to 1 Al and 1 Rh (×2)", 0.43]], "structure_Å": "C1 0.00 0.00 1.33; C2 -0.11 -1.22 1.73; C3 0.01 -2.54 2.27; H4 -0.61 -2.81 3.14; C5 0.81 -3.46 1.63; C6 1.23 -4.78 1.58; H7 1.80 -5.24 2.39; Al(s) 1.28 -0.96 -0.11; Rh(s) 0.14 1.46 -0.07; Rh(s) -1.57 -0.83 -0.14; Al(s) -0.75 -3.30 -0.08; Rh(s) 1.96 -3.45 -0.09; Al(s) 2.91 -5.86 -0.02; Rh(s) 0.28 -5.70 -0.09"}, "run_times": ["a search for a fragment's poses with the learned potential PET-MAD (71 atoms): 712 s on 16 vCPUs (Intel Xeon).", "relaxations with a learned potential, and not DFT (71 atoms): 13 s on one shared H100.", "rev-vdW-DF2 relaxation of a slab, 6 runs (64 to 71 atoms): 21 to 64 s each on 16 vCPUs (AMD EPYC).", "rev-vdW-DF2 single point on a slab, with a search for lower electronic states, 3 runs (64 to 71 atoms): 12 to 242 s each on 16 vCPUs (AMD EPYC, Intel Xeon).", "r²SCAN+rVV10 single point on a slab, with a search for lower electronic states, 2 runs (64 to 71 atoms): 55 to 94 s each on 16 vCPUs (AMD EPYC).", "optB88-vdW single point on a slab, with a search for lower electronic states, 2 runs (64 to 71 atoms): 19 to 27 s each on 16 vCPUs (AMD EPYC).", "RPBE single point on a slab, with a search for lower electronic states, 2 runs (64 to 71 atoms): 16 to 28 s each on 16 vCPUs (AMD EPYC, Intel Xeon).", "rev-vdW-DF2 force constants of an adsorbate by finite differences in the DFT code, 2 runs (71 atoms): 163 to 245 s each on 16 vCPUs (AMD EPYC, Intel Xeon)."]}